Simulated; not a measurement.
{"formula": "TiNb2Au", "space_group": "P4mm", "property": "plasma frequency and Fermi velocity", "method": {"name": "r²SCAN", "program": "The DFT code and BoltzTraP2 26.3.1", "known_error": "In our tests on 28 metals, its plasma frequencies missed the measured ones by 13% in the median and were mostly too high, most of all in the magnets Fe and FeSn, at 1.7 and 2.6 times the measured."}, "notes": ["BoltzTraP2 interpolated the bands from 256 irreducible k-points. The sums over the Fermi surface are at 300 K, without spin–orbit coupling. The plasma frequency is Drude's, unscreened. All electrons are taken to have one mean free path λ, which isn't calculated. Correlations that make electrons heavier are left out."], "caution": "The crystal's structure or ground state is in some doubt; see the notes after the results.", "structure": {"cell": {"a": 3.343, "c": 6.248}, "sites": [["Ti", "1a", 0, 0, 0], ["Nb", "1a", 0, 0, 0.4779], ["Nb", "1b", 0.5, 0.5, 0.2427], ["Au", "1b", 0.5, 0.5, 0.751]], "relaxed_in": "r²SCAN", "starting_structure": "a calculated one from the Alexandria database"}, "values": {"plasma_frequency_eV": 4.37, "rms_fermi_velocity_1e5_m_per_s": 3.76, "resistivity_times_mean_free_path_1e-16_ohm_m2": 10.3, "lowest_plasma_frequency_eV": 3.99, "highest_plasma_frequency_eV": 4.55, "resistivity_times_mean_free_path_along_best_axis_1e-16_ohm_m2": 9.65, "resistivity_times_mean_free_path_along_worst_axis_1e-16_ohm_m2": 12.0}, "ground_state": {"method": "r²SCAN", "program": "dft", "energy_above_hull_meV_per_atom": 67, "magnetic_order": "none"}, "notes_on_the_results": {"notes": ["The plasma frequency is 4.55 eV in the ab plane and 3.99 along c, with a root mean square of 4.37. On their own k-mesh, these sums have 0.90 states per eV and atom at the Fermi level.", "The resistivity times λ is 9.65 × 10⁻¹⁶ Ω m² in the ab plane and 12.0 along c, with a harmonic mean of 10.3.", "The remaining notes are on the crystal's structure and ground state.", "Another structure of this formula, one from our own calculations in space group Ama2, lies 67 meV per atom below the crystal."]}, "run_times": {"this_property": ["r²SCAN single point with band energies, 3 runs (4 atoms, 648 k-points): from 9 s (bands at 108 k-points) to 22 s (bands at 320 k-points) on 4 vCPUs (AMD EPYC), summing to 45 s.", "BoltzTraP2, band interpolation and Boltzmann transport, 2 runs (4 atoms, 5 bands): 6 s (108 irreducible k-points) and 7 s (256 irreducible k-points) on 4 vCPUs (Intel Xeon).", "Together these used 3.9 vCPU-minutes."]}}